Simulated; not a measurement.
{"formula": "Na2MnBr2Cl2", "space_group": "Cmmm", "property": "magnetic ordering temperature, exchange couplings and magnons", "method": {"name": "r²SCAN+U+rVV10 (U = 1.7 eV on Mn) fit to collinear orders' energies, with a classical Monte Carlo", "program": "The DFT code and UppASD 6.0.2", "known_error": "On oxides and fluorides with a U it was mostly too low, and came within a quarter of the measured ordering temperature for 7 of 9 in our first test but only 1 of 11 in a second, where it gave 0.1 to 2 times the measured one, and it was far too high for a ferromagnetic iodide."}, "notes": ["The couplings are from the energies of collinear orders, with the relaxed crystal held. 14 runs were made, in cells of up to 28 atoms. The k-meshes have 18 to 36 points.", "The Curie–Weiss temperature is much rougher than an ordering temperature, and can have the wrong sign where couplings compete.", "With the same couplings, quantum spins S would have mean-field and Curie–Weiss temperatures (S + 1)/S times as large as these classical ones.", "With a U the couplings and magnons may still be too strong. Classical spins order too low, which can hide that in the temperature.", "The remaining notes are on the crystal's structure and ground state.", "In our tests on five chlorides and bromides, the gap in r²SCAN with a U was up to 1.5 eV too narrow.", "r²SCAN+U+rVV10 can choose the wrong magnetic order, or give one to a crystal that really has none."], "caution": "Some of these results are doubtful; see the notes after them.", "structure": {"cell": {"a": 7.773, "b": 11.631, "c": 3.884}, "sites": [["Na", "4e", 0.25, 0.25, 0], ["Mn", "2c", 0.5, 0, 0.5], ["Br", "4g", 0.2567, 0, 0], ["Cl", "4j", 0, 0.2797, 0.5]], "relaxed_in": "r²SCAN+U+rVV10 (U = 1.7 eV on Mn)", "starting_structure": "a calculated one, made by putting other elements into a structure from the Materials Project or the Crystallography Open Database and relaxing it with the learned potential PET-OMat"}, "values": {"neel_temperature_K": null}, "ground_state": {"method": "r²SCAN+U+rVV10", "program": "dft", "energy_above_hull_meV_per_atom": 1, "magnetic_order": "antiferromagnetic"}, "notes_on_the_results": {"notes": ["The fit is too poor for any of the figures below to be given as a value. Such a misfit comes from couplings of more than two spins, from orbitals that are filled differently in different orders, or from longer couplings than could be fitted.", "They are fitted to E = −Σ J e·e over pairs of unit vectors, so a positive J favours parallel spins. There are 4 couplings, out to 7.8 Å, which take in those of longer bonds. Of the couplings, 2 are too small to tell from none, and taken as none. The fit misses the energies by 0.25 meV per spin, where those energies span 1.3 meV per spin. The spins are Mn 5.0 μB, by the orders' net moments.", "The chief couplings in meV, each with the first atom's number of such neighbours: Mn–Mn +0.42 (2 at 3.88 Å), −0.36 (2 at 7.77 Å).", "All of one atom's couplings add up to: Mn +0.12 meV.", "Cooled in UppASD, the model ends in a spiral or canted state, 0.37 meV per spin below this order. That gain is 86.1% of the cooled state's energy. In that state the Mn–Mn pairs at 3.88 Å that are parallel in this order have a mean cosine of +0.31, and the Mn–Mn pairs at 7.77 Å that are parallel in this order have a mean cosine of −0.81. The gain is under twice what the fit misses its own energies by, so it doesn't show which state is really lower.", "In a classical Monte Carlo (UppASD) it is disordered even at a twenty-fifth of the 3.2 K of mean field, so no ordering temperature or magnons are given. Its couplings of over a twentieth of the strongest join the spins only into chains. The Curie–Weiss temperature is +0.46 K for these classical spins."]}, "run_times": {"this_property": ["r²SCAN+U+rVV10 single point, 10 runs (14 atoms, spin-polarised): from 15 s (30 k-points) to 25 s (24 k-points) on 4 vCPUs (Intel Xeon), summing to 3.4 min.", "r²SCAN+U+rVV10 single point, 4 runs (28 atoms, spin-polarised): from 11 s (18 k-points) to 22 s (3×3×3 k-mesh) on 16 vCPUs (Intel Xeon), summing to 59 s.", "UppASD, classical Heisenberg Monte Carlo temperature scan with the model's ground state (2 spins and 4 couplings per cell, supercells of some thousands of spins): 15 s on 16 vCPUs (Intel Xeon).", "Together these used 33 vCPU-minutes."]}}